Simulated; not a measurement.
{"material": "amorphous Si₃₈H₂₉C₂₁N₁₂ at 2.510 g/cm³", "family": "covalent amorphous films", "design": {"base": "Si", "second": "H", "second_percent": 29, "third": "N", "third_percent": 12, "fourth": "C", "fourth_percent": 21, "packing": 104}, "nominal_atomic_percent": {"C": 21.0, "H": 29.0, "N": 12.0, "Si": 38.0}, "method": "One cell of this glass, which learned potentials quenched from the melt and DFT then relaxed. One cell's values scatter about the glass's. Springs hindered gas molecules from forming while it was hot, and where there is Si they also hinder any O from bonding to C or H. The density is an input. So fast a quench leaves far more dangling bonds than a real film has, and the composition may really crystallise or unmix. VASP then calculated the cells in r²SCAN+rVV10 at one k-point, without spin. A cell counts as relaxed if no force is over 0.15 eV/Å. A learned potential proposes how the ions follow a strain or a field, and directions in which it slides are pinned. That can leave one cell's modulus a fifth too high. The moduli are Voigt's averages, an upper bound. Neighbours are counted within 0.4 Å of the sum of their covalent radii but not across four-membered rings, and their means are over the atoms other than hydrogen. The mean bond length averages each kind of bond's median, and leaves out bonds to hydrogen. The formation energy is from the elements' crystals and molecules, whose runs had their own cutoff and k-meshes, with no correction. The electrons' responses are plain r²SCAN's. The spectrum is of independent electrons on a finer mesh, with the empty bands raised by HSE06's shift. The index is at 633 nm, from ε∞ in a finite field, with that spectrum's dispersion. A defect's absorption can pull a cell's index below √ε∞.", "check_against_measurements": {"summary": "Against measurements on deposited films, at their measured densities, this method's mean error, and its root-mean-square error in a change, were: Young's modulus 15% high and 31% (9 cases, and 4 with no value); index 31% high and 76% (10 cases, and 7 with no value); dielectric constant κ 4% low and 23% (13 cases, and 1 with no value). Over amorphous materials of all sorts, they were 1% high and 2% for 50 bond lengths, and 1% high and 13% for 53 coordination numbers. The index did no better than predicting no change. No formation energy or thermal conductivity was compared.", "properties": {"Young's modulus": {"bar": "missed, with an error in a change of 31%, against a bar of 22% and 143% for predicting no change", "least_change_taken_as_resolved": "37%"}, "dielectric constant κ": {"bar": "missed, with an error in a change of 23%, against a bar of 15% and 40% for predicting no change", "least_change_taken_as_resolved": "27%"}, "mean bond length": {"bar": "missed, with an error in a change of 2.7% among films, against a bar of 2% and 22% for predicting no change", "least_change_taken_as_resolved": "4%"}, "mean coordination number": {"bar": "missed, with an error in a change of 13% (15% among films), against a bar of 10% and 69% for predicting no change", "least_change_taken_as_resolved": "17%"}}, "failed": {"refractive index": "an error in a change of 76%, against a bar of 3.5% and 18% for predicting no change"}}, "atoms_in_the_cell": {"C": 26, "H": 35, "N": 15, "Si": 47}, "density_g_per_cm3": 2.51, "youngs_modulus_gpa": 189.126, "mean_coordination": 3.83, "mean_bond_length_angstrom": 1.876, "formation_energy_ev_per_atom": -0.189, "pressure_gpa": -0.641, "static_dielectric_constant": 8.685, "refractive_index": 2.383, "bulk_modulus_gpa": 107.303, "shear_modulus_gpa": 78.394, "electronic_dielectric_constant": 5.328, "hse06_gap_between_levels_at_gamma_ev": 2.981, "failures": [], "structure_from_the_learned_potential": {"cubic_cell_side_angstrom": 10.75, "positions_angstrom": {"C": [[2.297, 1.817, 4.302], [8.258, 0.094, 0.317], [9.298, 9.453, 3.19], [1.568, 6.284, 10.538], [2.3, 7.83, 4.935], [5.187, 10.11, 0.367], [6.39, 4.591, 9.935], [8.666, 7.107, 8.267], [0.703, 7.488, 2.762], [7.064, 0.188, 5.027], [8.593, 6.793, 2.812], [3.012, 1.367, 0.941], [10.056, 8.278, 0.169], [4.493, 7.071, 0.013], [3.114, 6.021, 2.598], [1.44, 5.079, 4.84], [4.867, 6.246, 4.925], [2.457, 10.447, 6.932], [2.287, 9.379, 10.1], [1.315, 3.351, 9.575], [5.617, 8.118, 2.691], [10.102, 7.412, 5.521], [4.16, 2.007, 9.158], [3.812, 4.156, 0.53], [10.742, 0.196, 9.015], [2.871, 9.804, 2.344]], "H": [[10.16, 4.496, 2.412], [3.526, 3.724, 6.032], [6.745, 2.389, 8.439], [6.459, 0.35, 9.101], [10.15, 3.828, 6.361], [10.178, 2.108, 0.138], [7.129, 2.644, 4.15], [7.978, 4.397, 1.59], [0.849, 4.907, 1.854], [9.814, 2.655, 8.555], [7.415, 10.666, 4.033], [7.08, 2.41, 6.534], [1.739, 3.358, 8.563], [5.058, 5.939, 5.958], [10.098, 1.397, 3.221], [7.182, 0.868, 2.625], [8.659, 6.019, 8.046], [8.354, 4.114, 8.18], [0.454, 3.14, 2.694], [8.562, 2.449, 1.688], [3.583, 7.924, 7.304], [7.94, 4.068, 6.019], [2.221, 3.447, 2.561], [7.095, 8.919, 9.44], [5.902, 8.138, 7.366], [4.627, 8.853, 8.795], [5.241, 3.985, 7.474], [8.239, 9.591, 2.995], [8.569, 1.131, 7.615], [5.013, 10.565, 7.786], [1.593, 3.441, 6.957], [8.381, 2.892, 10.263], [7.054, 9.776, 7.466], [6.607, 5.909, 7.045], [3.537, 5.37, 8.829]], "N": [[4.514, 3.62, 3.649], [5.864, 5.49, 2.121], [0.757, 10.109, 4.287], [4.713, 9.284, 5.329], [6.01, 2.207, 0.799], [9.544, 5.304, 10.209], [0.354, 10.685, 1.206], [0.714, 8.275, 8.304], [4.572, 1.426, 5.919], [7.258, 8.14, 5.249], [7.391, 7.019, 0.258], [0.124, 1.284, 6.289], [4.835, 0.448, 3.249], [0.38, 5.648, 7.836], [9.337, 9.838, 6.351]], "Si": [[7.571, 1.415, 1.327], [9.825, 0.396, 7.388], [0.838, 4.626, 6.553], [3.431, 4.212, 2.351], [8.43, 6.968, 4.735], [5.593, 3.26, 8.712], [6.802, 7.111, 7.89], [2.882, 2.766, 10.432], [3.796, 2.702, 5.017], [4.57, 6.796, 1.847], [1.49, 6.206, 1.693], [1.018, 3.261, 4.04], [3.191, 0.909, 2.808], [7.79, 4.809, 4.76], [8.919, 7.005, 10.149], [10.038, 9.209, 4.922], [3.326, 5.72, 10.26], [9.838, 8.006, 2.093], [0.725, 6.801, 4.535], [10.349, 7.256, 7.442], [4.804, 9.751, 2.173], [4.013, 0.846, 7.523], [7.677, 1.899, 5.304], [8.81, 4.913, 2.696], [3.077, 6.217, 4.452], [5.68, 4.921, 3.868], [7.03, 6.978, 1.928], [3.253, 8.835, 6.194], [1.002, 7.973, 10.043], [10.467, 0.038, 2.799], [1.497, 0.572, 5.517], [6.866, 10.173, 10.185], [5.623, 7.967, 4.602], [4.738, 1.154, 0.097], [2.046, 10.484, 0.823], [4.115, 8.851, 10.161], [5.244, 0.168, 4.906], [10.014, 2.494, 5.392], [10.733, 2.041, 9.537], [8.231, 4.211, 9.658], [5.668, 3.933, 0.703], [1.432, 9.877, 8.464], [9.872, 10.219, 10.692], [7.62, 9.626, 6.135], [6.102, 6.459, 9.951], [0.435, 5.088, 9.587], [1.848, 8.831, 3.463]]}}, "structure_relaxed_by_dft": {"cubic_cell_side_angstrom": 10.75, "positions_angstrom": {"C": [[2.261, 1.831, 4.335], [8.26, 0.126, 0.283], [9.295, 9.471, 3.191], [1.572, 6.304, 10.57], [2.327, 7.837, 4.92], [5.195, 10.134, 0.361], [6.378, 4.599, 9.929], [8.636, 7.098, 8.264], [0.707, 7.522, 2.761], [7.041, 0.144, 5.003], [8.6, 6.786, 2.791], [2.993, 1.394, 0.934], [10.058, 8.297, 0.161], [4.496, 7.098, 0.001], [3.124, 6.034, 2.591], [1.579, 5.113, 4.857], [4.917, 6.239, 4.908], [2.467, 10.438, 6.933], [2.3, 9.387, 10.098], [1.316, 3.377, 9.549], [5.619, 8.121, 2.676], [10.104, 7.391, 5.508], [4.175, 2.019, 9.16], [3.814, 4.179, 0.533], [0.001, 0.204, 9.039], [2.879, 9.816, 2.328]], "H": [[10.03, 4.436, 2.312], [3.447, 3.681, 6.104], [6.759, 2.421, 8.37], [6.445, 0.375, 9.072], [10.061, 4.905, 5.862], [10.231, 2.115, 0.192], [7.053, 2.429, 3.877], [7.908, 4.4, 1.516], [0.814, 4.934, 1.905], [9.759, 2.636, 8.612], [7.342, 10.596, 4.0], [7.046, 2.414, 6.371], [1.699, 3.389, 8.516], [5.083, 5.952, 5.954], [10.17, 1.432, 3.236], [7.048, 0.676, 2.54], [8.664, 6.008, 8.042], [8.365, 4.12, 8.211], [0.418, 3.256, 2.826], [8.502, 2.397, 1.826], [3.581, 7.901, 7.316], [9.5, 3.213, 6.803], [2.211, 3.454, 2.532], [7.101, 8.932, 9.418], [5.884, 8.072, 7.317], [4.642, 8.893, 8.778], [5.194, 4.028, 7.47], [8.237, 9.609, 3.001], [8.54, 1.085, 7.656], [5.045, 10.57, 7.791], [1.171, 3.458, 6.891], [8.379, 2.918, 10.337], [7.011, 9.719, 7.437], [6.646, 5.819, 7.05], [3.51, 5.353, 8.836]], "N": [[4.499, 3.64, 3.68], [5.861, 5.484, 2.09], [0.764, 10.085, 4.283], [4.716, 9.27, 5.324], [5.998, 2.236, 0.833], [9.551, 5.328, 10.218], [0.362, 10.671, 1.224], [0.69, 8.306, 8.311], [4.568, 1.427, 5.92], [7.276, 8.09, 5.231], [7.388, 7.032, 0.24], [0.097, 1.217, 6.297], [4.797, 0.463, 3.266], [0.409, 5.717, 7.903], [9.323, 9.796, 6.353]], "Si": [[7.526, 1.388, 1.351], [9.806, 0.366, 7.396], [0.64, 4.774, 6.484], [3.424, 4.225, 2.365], [8.421, 6.85, 4.722], [5.595, 3.279, 8.684], [6.791, 7.059, 7.853], [2.885, 2.801, 10.417], [3.778, 2.71, 5.041], [4.576, 6.789, 1.841], [1.487, 6.22, 1.723], [0.963, 3.303, 4.184], [3.156, 0.925, 2.819], [7.87, 4.58, 4.832], [8.92, 7.018, 10.15], [10.029, 9.179, 4.918], [3.323, 5.741, 10.269], [9.833, 8.019, 2.093], [0.767, 6.805, 4.534], [10.335, 7.27, 7.45], [4.808, 9.773, 2.175], [4.024, 0.834, 7.514], [7.649, 1.895, 5.133], [8.699, 4.883, 2.683], [3.123, 6.207, 4.448], [5.778, 4.886, 3.893], [7.041, 6.992, 1.913], [3.261, 8.818, 6.198], [1.003, 7.988, 10.045], [10.477, 0.055, 2.818], [1.467, 0.561, 5.536], [6.867, 10.193, 10.153], [5.64, 7.955, 4.592], [4.73, 1.176, 0.113], [2.048, 10.496, 0.817], [4.126, 8.874, 10.148], [5.239, 0.161, 4.907], [9.864, 2.51, 5.555], [10.725, 2.048, 9.555], [8.239, 4.223, 9.689], [5.669, 3.967, 0.72], [1.438, 9.892, 8.469], [9.883, 10.231, 10.697], [7.606, 9.591, 6.111], [6.096, 6.47, 9.943], [0.451, 5.122, 9.583], [1.864, 8.834, 3.451]]}}, "run_times": ["melt and quenches on learned NEPs in LAMMPS, and an anneal on PET-MAD-S 1.6, 6 runs (123 to 127 atoms): 6,992 to 7,462 s each on 4 vCPUs (AMD EPYC).", "r²SCAN+rVV10 relaxation in VASP, 6 runs (123 to 127 atoms): 202 to 1,159 s each on 16 vCPUs (AMD EPYC, Intel Xeon).", "r²SCAN response to a field in VASP, 4 runs (123 to 127 atoms): 530 to 1,176 s each on 16 vCPUs (AMD EPYC, Intel Xeon).", "r²SCAN+rVV10 force constants in VASP, 3 runs (123 to 127 atoms): 577 to 1,035 s each on 16 vCPUs (AMD EPYC).", "r²SCAN+rVV10 elastic constants in VASP, 6 runs (123 to 127 atoms): 539 to 1,210 s each on 16 vCPUs (AMD EPYC, Intel Xeon).", "HSE06 levels in VASP, 4 runs (123 to 127 atoms): 72 to 136 s each on 16 vCPUs (AMD EPYC, Intel Xeon).", "r²SCAN optical spectrum in VASP, 4 runs (123 to 127 atoms): 389 to 690 s each on 16 vCPUs (AMD EPYC, Intel Xeon).", "r²SCAN+rVV10 force constants in VASP, with no result: 409 s on 16 vCPUs (AMD EPYC)."]}